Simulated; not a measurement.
{"reaction": "[WO₄]²⁻ + C₆H₈O₇ ⇌ [WO₂(C₆H₅O₇)(OH)]²⁻ + H₂O", "what": "Exchange of hydroxide, oxide or water for C₆H₈O₇, to give W(VI) with 1 × citrate, at a net charge of −2", "ligand": {"name": "citrate", "as_a_neutral_molecule": "C₆H₈O₇", "SMILES_without_its_movable_protons,_and_with_its_donors_numbered": "[O-:1]C(CC([O-:4])=[O:5])(CC([O-:6])=[O:7])C([O-:2])=[O:3]"}, "about": "An equilibrium in water at 25 °C and infinite dilution, of the sort that decides what wet etches, cleans and polishes dissolve and keep in solution. A complex here has one central atom, and is given in its lowest form found, with whatever number of bound waters that has. Ions and ligands are crossed to fill series, so many of these species would really precipitate, polymerise or react further, or form too slowly to be seen, and none of that is considered.", "series": ["Exchange of hydroxide, oxide or water for C₆H₈O₇, to give M(VI) with 1 × citrate, at a net charge of −2", "Exchange of hydroxide, oxide or water for L, with a charge of 0, to give W(VI) with 1 × L, at a net charge of −2", "Exchange of hydroxide, oxide or water for C₆H₈O₇, to give W(VI) with n × citrate, at a net charge of −2", "Exchange of hydroxide, oxide or water for C₆H₈O₇, to give W(VI) with 1 × citrate, at a net charge of q"], "method": {"solvent": "There are two models of the water, both inside a continuum. The fuller one gives each solute 12 explicit outer waters, beyond any that are bound to its centre. The other has no outer waters. The continuum has no hydrogen bonds, and hydrates small or highly charged ions too weakly, so without outer waters a reaction that neutralises charge is often too favourable by many powers of ten.", "structures": "The learned potential OrbMol-v2, with a cheap continuum and corrections from DFT, searched the number of bound waters, the donors, the protons' places, the shape and the conformation. The lowest forms were then relaxed in B3LYP-D4 by PySCF, in C-PCM water with SMD's radii, with def2-SVP on H to F, def2-TZVP on heavier atoms (less the main groups' f functions), and diffuse functions on N, chalcogens and halogens. They were ranked by their free energy in ωB97M-V, the main method, less 8 kJ/mol for each bound water, which is our estimate of its gain from outer waters. The lowest was given outer waters, as were any close second and any likely form with one or two more bound waters, which may last only among outer ones. The lowest of those was then taken, by that method and the potential's vibrations, or by DFT's own where those were in doubt. It's used in every method. The model with no outer waters uses the form from which that cluster was begun, which needn't be its own lowest. Except under its clusters, a species is described below as it is with no outer waters.", "outer_waters": "The learned potential searched about 250 arrangements of the outer waters on that form, and B3LYP-D4 relaxed the whole of the likeliest cluster in which the solute keeps its protons and ligands. Its vibrations are from one-sided differences of DFT's forces, less the potential's estimate of their anharmonic error. A solute X has the chemical potential of X(H₂O)₁₂, less that of (H₂O)₁₂ at a twelfth of the liquid's concentration. One minimum so stands for the liquid's many arrangements. Bound waters may come off as it relaxes, which leaves more than 12 outer ones, and those further ones are subtracted at water's own chemical potential. The solute's conformation isn't searched again among the waters, so it may keep an inner hydrogen bond that they would really open. A free ligand, or an ion with only water's ligands, usually has the mean of two or three independent searches. Any CCSD(T) value with outer waters is ωB97M-V's, plus what CCSD(T) changes in the reaction without them, in which each proton is for this counted as H₃O⁺ less H₂O. There is none if a species has another form among the waters.", "free_energies": "All methods share the terms for nuclear motion: a rigid rotor with B3LYP-D4's unscaled harmonic vibrations, from differences of its forces, with Grimme's free-rotor entropy for modes under about 100 cm⁻¹. Small imaginary wavenumbers, which waters' nearly free turns often give, count as real. The terms include the spin's multiplicity and the symmetry number, which for a complex and its clusters is that of its donors on the nearest ideal polyhedron, halved if it's chiral and its ligand isn't. A linear complex has the whole molecule's, if that is larger. Other forms, conformers and orbital degeneracy aren't counted. Solutes are at 1 mol/L, and water is the pure liquid.", "stand_ins": "So it searched again, with a closed-shell element standing in for the centre, for the forms and outer waters of [WO₄]²⁻, and for the forms and outer waters of [WO₂(C₆H₅O₇)(OH)]²⁻. DFT relaxed both results with the real element, and the second was taken if it was clearly lower or a new form.", "open_forms": "Where one of the free ligand's lowest forms was closed by a hydrogen bond from an acidic OH, its open conformers were searched too, and the lowest was also given outer waters, unless it lay far higher.", "energies": "Final energies are single points by PySCF, in the def2-TZVPD basis with density fitting, in SMD's continuum of water at 25 °C, with SMD18's radii for Br and I and at least 2 Å for each metal. Elements past Kr have def2's scalar-relativistic core potentials, and there is no other relativity, no spin–orbit coupling and no counterpoise correction. The second continuum is C-PCM, with 1.2 times the van der Waals radii (1.32 Å for H, and at least 2.4 Å for metals) and no surface tensions. The values in a vacuum are on the same structures. There most ions with two or more negative charges don't bind their last electrons, which only the basis holds in.", "water": "With outer waters, a water molecule's chemical potential is the step from (H₂O)₁₂ to (H₂O)₁₃, by the means of about 16 searches of each. Without them, it's that of one molecule in the continuum, at 55.34 mol/L.", "properties": "Charges, spins and Wiberg's bond orders are of ωB97M-V's orbitals in SMD, in intrinsic atomic orbitals that are built on the free atoms' Hartree–Fock orbitals. The frontier levels are that calculation's too, where the lowest empty one is often a diffuse state, and the dipole is about the centre of mass.", "tests": "Of 464 species that were searched again with twice the starts, 13 came out over 14 kJ/mol lower with outer waters, which is 2.5 powers of ten in a constant, and 13 as much higher. The largest fall was 25 kJ/mol. Of 925 searches of outer waters on ions that had several, 1 ended over 25 kJ/mol above their middle one, or the lower of two. Such a stray is left out, but wouldn't be noticed in a complex with a ligand, which nearly always has only one. In 189 reactions with no outer waters, ωB97M-V/def2-QZVPPD was 2.9 kJ/mol from the main method on average (4.2% of their free energies' mean size). In 189 reactions with no outer waters, ωB97M-V by Psi4 was 0.9 kJ/mol from the main method on average (1.3% of their free energies' mean size).", "runs": "The runs below include those on rival forms, whose warnings needn't apply to the forms that are used."}, "results": [{"model": "with 12 outer waters", "equation": "[WO₄]²⁻ + C₆H₈O₇ ⇌ [WO₂(C₆H₅O₇)(OH)]²⁻ + H₂O", "known_error": "We found too few measured constants of this sort to check it. As a rough guide, this is the check of our binding constants. Against 553 binding constants that were measured, or follow from measured constants, ωB97M-V's values with 12 outer waters were 2.5 powers of ten off on average (50% of their mean size), with a mean error of +1.8.", "scatter": "Independent searches of one solute's outer waters scatter by about 6 kJ/mol, which here is a standard deviation of about 1.3 in the value.", "log₁₀ K of exchange": {"ωB97M-V": 9.9, "PBE0-D3(BJ)": 7.5, "r²SCAN-D4": 7.6}, "agreement": "The 3 methods agree in sign, and span 2.4, or 24% of ωB97M-V's value. They share the structures and the model of the water, whose errors aren't in that spread."}, {"model": "with no outer waters", "equation": "[WO₄]²⁻ + C₆H₈O₇ ⇌ [WO₂(C₆H₅O₇)(OH)]²⁻ + H₂O", "known_error": "We found too few measured constants of this sort to check it. As a rough guide, this is the check of our binding constants. Against 553 binding constants that were measured, or follow from measured constants, ωB97M-V's values with no outer waters were 9.3 powers of ten off on average (185% of their mean size), with a mean error of +9.3.", "log₁₀ K of exchange": {"ωB97M-V": 18.0, "PBE0-D3(BJ)": 18.0, "r²SCAN-D4": 19.0, "LC-ωPBE-D3(BJ)": 19.6}, "agreement": "The 4 methods agree in sign, and span 1.6, or 9% of ωB97M-V's value. They share the structures and the model of the water, whose errors aren't in that spread.", "in_another_continuum": {"ωB97M-V in C-PCM": 23.9}}], "free_energy's_parts_kJ_per_mol": {"ωB97M-V energy in a vacuum": -402.9, "ωB97M-V SMD solvation": 284.3, "B3LYP-D4 nuclear motion, with spin and symmetry": 16.0, "total with no outer waters": -102.7, "ωB97M-V change to the model with outer waters": 46.3, "total with 12 outer waters": -56.4}, "species": [{"species": "[WO₄]²⁻", "spin": "singlet", "coordination_number": 4, "shape": "tetrahedral", "bonds_to_the_centre": [{"donor": "O", "B3LYP-D4_lengths_Å": [1.795, 1.795, 1.795, 1.795], "ωB97M-V_bond_orders": [1.31, 1.31, 1.31, 1.31]}], "ωB97M-V_charges_e": {"W": 1.99, "O, on average": -1.0}, "ωB97M-V_levels_eV": {"highest filled": -9.658, "lowest empty": 1.085}, "ωB97M-V_dipole_D": 0.0, "ωB97M-V_SMD_solvation_energy_kJ_per_mol": -933.3, "B3LYP-D4_zero_point_energy_kJ_per_mol": 28.0, "B3LYP-D4_symmetric_stretch_of_the_bonds_to_the_centre_cm⁻¹": 911, "symmetry_number": 12, "searched": {"relaxations by the learned potential": 528, "constitutions ranked by DFT": 23, "forms that DFT began to relax": 11}, "its_clusters_with_outer_waters": [{"hydrogen_bonds_given_to_the_outer_waters": 0, "hydrogen_bonds_taken_from_them": 8, "ωB97M-V_charge_on_them_e": -0.57, "B3LYP-D4_bonds_to_the_centre_Å": {"O": [1.791, 1.792, 1.795, 1.796]}, "ωB97M-V_chemical_potential_less_that_with_no_outer_waters_kJ_per_mol": -34.4}, {"hydrogen_bonds_given_to_the_outer_waters": 0, "hydrogen_bonds_taken_from_them": 8, "ωB97M-V_charge_on_them_e": -0.56, "B3LYP-D4_bonds_to_the_centre_Å": {"O": [1.782, 1.79, 1.794, 1.812]}, "ωB97M-V_chemical_potential_less_that_with_no_outer_waters_kJ_per_mol": -26.1}, {"hydrogen_bonds_given_to_the_outer_waters": 0, "hydrogen_bonds_taken_from_them": 9, "ωB97M-V_charge_on_them_e": -0.61, "B3LYP-D4_bonds_to_the_centre_Å": {"O": [1.78, 1.789, 1.802, 1.805]}, "ωB97M-V_chemical_potential_less_that_with_no_outer_waters_kJ_per_mol": -30.8}]}, {"species": "C₆H₈O₇", "spin": "singlet", "the_ligands'_movable_protons_are_on": {"alcohol O": 1, "carboxyl O (like atom 4)": 2, "carboxyl O (like atom 2)": 1}, "most_positive_proton": {"on": "O", "ωB97M-V_charge_e": 0.437, "B3LYP-D4_bond_length_Å": 0.977}, "ωB97M-V_most_negative_donor's_charge_e": -0.63, "ωB97M-V_levels_eV": {"highest filled": -10.718, "lowest empty": 0.805}, "ωB97M-V_dipole_D": 6.27, "ωB97M-V_SMD_solvation_energy_kJ_per_mol": -93.7, "B3LYP-D4_zero_point_energy_kJ_per_mol": 398.0, "symmetry_number": 1, "searched": {"relaxations by the learned potential": 528, "constitutions ranked by DFT": 5, "forms that DFT began to relax": 12}, "other_forms": [{"form": "C₆H₈O₇", "spin": "singlet", "the_ligands'_movable_protons_are_on": {"alcohol O": 1, "carboxyl O (like atom 4)": 2, "carboxyl O (like atom 2)": 1}, "conformation": "closed by a hydrogen bond from an acidic OH to another of its oxygens", "free_energy_above_it_with_no_outer_waters_kJ_per_mol": {"ωB97M-V": 4.2, "PBE0-D3(BJ)": 1.1, "r²SCAN-D4": 2.1, "LC-ωPBE-D3(BJ)": 2.2}}], "forms_compared_with_outer_waters": {"about": "Each is from its own search, and as DFT left it. Their free energies are by ωB97M-V and the learned potential's vibrations, and are unsure by about 10 kJ/mol. ", "forms": [{"form": "C₆H₈O₇", "spin": "singlet", "the_ligands'_movable_protons_are_on": {"alcohol O": 1, "carboxyl O (like atom 4)": 2, "carboxyl O (like atom 2)": 1}, "free_energy_kJ_per_mol": 0}, {"form": "C₆H₈O₇", "spin": "singlet", "the_ligands'_movable_protons_are_on": {"alcohol O": 1, "carboxyl O (like atom 4)": 2, "carboxyl O (like atom 2)": 1}, "conformation": "closed by a hydrogen bond from an acidic OH to another of its oxygens", "free_energy_kJ_per_mol": 3}]}, "its_clusters_with_outer_waters": [{"hydrogen_bonds_given_to_the_outer_waters": 3, "hydrogen_bonds_taken_from_them": 6, "ωB97M-V_charge_on_them_e": 0.13, "ωB97M-V_chemical_potential_less_that_with_no_outer_waters_kJ_per_mol": -11.0}, {"hydrogen_bonds_given_to_the_outer_waters": 3, "hydrogen_bonds_taken_from_them": 5, "ωB97M-V_charge_on_them_e": 0.15, "ωB97M-V_chemical_potential_less_that_with_no_outer_waters_kJ_per_mol": -15.3}, {"hydrogen_bonds_given_to_the_outer_waters": 3, "hydrogen_bonds_taken_from_them": 6, "ωB97M-V_charge_on_them_e": 0.14, "ωB97M-V_chemical_potential_less_that_with_no_outer_waters_kJ_per_mol": -0.6}]}, {"species": "[WO₂(C₆H₅O₇)(OH)]²⁻", "spin": "singlet", "coordination_number": 6, "shape": "distorted octahedral", "opposite_each_other": ["O and carboxyl O (like atom 2) of C₆H₅O₇", "O and carboxyl O (like atom 4) of C₆H₅O₇"], "bonds_to_the_centre": [{"donor": "alcohol O of C₆H₅O₇", "B3LYP-D4_lengths_Å": [1.959], "ωB97M-V_bond_orders": [0.7]}, {"donor": "carboxyl O (like atom 4) of C₆H₅O₇", "B3LYP-D4_lengths_Å": [2.228], "ωB97M-V_bond_orders": [0.29]}, {"donor": "carboxyl O (like atom 2) of C₆H₅O₇", "B3LYP-D4_lengths_Å": [2.276], "ωB97M-V_bond_orders": [0.26]}, {"donor": "O", "B3LYP-D4_lengths_Å": [1.749, 1.75], "ωB97M-V_bond_orders": [1.6, 1.58]}, {"donor": "OH", "B3LYP-D4_lengths_Å": [1.941], "ωB97M-V_bond_orders": [0.76]}], "ωB97M-V_charges_e": {"W": 2.04, "C₆H₅O₇": -2.05, "OH": -0.44, "O, on average": -0.77}, "the_ligands'_movable_protons_are_on": {"carboxyl O (like atom 4)": 1}, "most_positive_proton": {"on": "O", "ωB97M-V_charge_e": 0.403, "B3LYP-D4_bond_length_Å": 0.97}, "ωB97M-V_levels_eV": {"highest filled": -9.852, "lowest empty": 0.92}, "ωB97M-V_dipole_D": 3.28, "ωB97M-V_SMD_solvation_energy_kJ_per_mol": -711.8, "B3LYP-D4_zero_point_energy_kJ_per_mol": 361.8, "symmetry_number": 0.5, "searched": {"relaxations by the learned potential": 616, "constitutions ranked by DFT": 64, "forms that DFT began to relax": 18}, "other_forms": [{"form": "[WO₂(C₆H₅O₇)(OH)(H₂O)]²⁻", "spin": "singlet", "shape": "octahedral", "donors": {"alcohol O of C₆H₅O₇": 1, "carboxyl O (like atom 2) of C₆H₅O₇": 1, "OH": 1, "O": 2, "H₂O": 1}, "the_ligands'_movable_protons_are_on": {"carboxyl O (like atom 4)": 1}, "free_energy_above_it_with_no_outer_waters_kJ_per_mol": {"ωB97M-V": 28.9, "PBE0-D3(BJ)": 29.1, "r²SCAN-D4": 26.2, "LC-ωPBE-D3(BJ)": 33.3}}], "B3LYP-D4_harmonic_wavenumbers_cm⁻¹": "54 64 80 111 130 143 163 166 176 207 221 242 256 265 269 301 312 325 354 371 390 437 505 549 565 593 616 634 694 720 749 763 827 858 865 902 924 933 954 969 1030 1083 1127 1149 1215 1278 1315 1335 1341 1379 1409 1415 1440 1508 1608 1622 1737 2668 3058 3060 3125 3145 3779", "B3LYP-D4_atoms_Å": "W 0.000 0.000 0.000; O -0.287 0.733 1.794; C -0.847 2.013 1.983; C 0.264 3.072 1.851; C 1.090 3.015 0.568; O 0.996 1.983 -0.194; O 1.843 3.969 0.311; C -1.477 2.022 3.394; C -1.907 3.351 3.993; O -2.644 4.159 3.254; O -1.621 3.657 5.144; C -1.893 2.215 0.859; O -2.778 3.095 0.956; O -1.749 1.450 -0.141; H 0.965 2.933 2.691; H -0.146 4.088 1.942; H -2.365 1.367 3.388; H -0.743 1.581 4.079; O 0.048 0.240 -1.926; O -1.143 -1.324 -0.007; O 1.531 -0.775 0.343; H -2.768 3.784 2.307; H 0.519 1.035 -2.222", "its_clusters_with_outer_waters": [{"hydrogen_bonds_given_to_the_outer_waters": 0, "hydrogen_bonds_taken_from_them": 10, "ωB97M-V_charge_on_them_e": -0.51, "B3LYP-D4_bonds_to_the_centre_Å": {"alcohol O of C₆H₅O₇": [1.957], "carboxyl O (like atom 4) of C₆H₅O₇": [2.253], "carboxyl O (like atom 2) of C₆H₅O₇": [2.26], "O": [1.749, 1.75], "OH": [1.934]}, "ωB97M-V_chemical_potential_less_that_with_no_outer_waters_kJ_per_mol": -2.1}], "the_first_cluster's_B3LYP-D4_atoms_Å": "W 0.000 0.000 0.000; O 0.183 0.864 1.747; C -0.405 2.118 2.016; C 0.529 3.231 1.505; C 0.993 3.109 0.062; O 0.787 2.027 -0.592; O 1.605 4.083 -0.426; C -0.623 2.203 3.542; C -0.836 3.592 4.109; O -1.865 4.287 3.657; O -0.104 4.063 4.971; C -1.738 2.161 1.240; O -2.652 2.942 1.576; O -1.786 1.361 0.253; H 1.439 3.227 2.126; H 0.066 4.221 1.621; H -1.489 1.582 3.818; H 0.266 1.782 4.022; O -0.519 0.095 -1.861; O -0.979 -1.387 0.423; O 1.623 -0.650 -0.055; H -2.301 3.810 2.879; H -0.493 0.971 -2.276; O -5.300 2.483 0.792; H -5.672 3.320 0.474; H -4.377 2.701 1.058; O 4.232 3.440 0.628; H 4.168 2.478 0.409; H 3.422 3.820 0.240; O 2.692 1.577 -2.612; H 2.880 2.492 -2.917; H 1.957 1.711 -1.973; O 4.217 4.365 3.198; H 3.978 5.297 3.090; H 4.216 3.993 2.279; O 2.782 4.343 -2.897; H 3.634 4.771 -2.724; H 2.346 4.275 -2.012; O 2.673 0.685 3.136; H 2.590 1.446 3.752; H 1.851 0.707 2.609; O 2.587 2.918 4.874; H 1.705 3.336 4.936; H 3.119 3.506 4.286; O 4.042 0.825 -0.281; H 3.774 1.100 -1.186; H 3.269 0.295 0.004; O -2.524 -2.497 -3.306; H -3.145 -3.147 -3.665; H -2.895 -2.259 -2.421; O -3.482 -1.785 -0.814; H -3.809 -0.863 -0.936; H -2.643 -1.675 -0.318; O -4.096 0.898 -1.204; H -4.723 1.370 -0.614; H -3.230 1.117 -0.794; O 1.528 -0.730 -3.718; H 0.760 -0.670 -3.118; H 2.039 0.074 -3.480"}], "run_times": ["a search by a learned potential (OrbMol-v2, with a cheap continuum), with single points by B3LYP-D4 in C-PCM water in PySCF, 2 runs (3 to 14 atoms): 18 to 66 s each on 8 vCPUs (AMD EPYC).", "relaxation of the likeliest forms by B3LYP-D4 in C-PCM water, in PySCF, 5 runs (3 to 8 atoms): 17 to 74 s each on 4 vCPUs (AMD EPYC).", "a search by a learned potential (OrbMol-v2, with a cheap continuum), with single points and forces by B3LYP-D4 in C-PCM water in PySCF (14 atoms): 142 s on 8 vCPUs (AMD EPYC).", "a search by a learned potential (OrbMol-v2, with a cheap continuum and a closed-shell stand-in for the centre), with single points by B3LYP-D4 in C-PCM water in PySCF (14 atoms): 41 s on 8 vCPUs (AMD EPYC).", "a search by a learned potential (OrbMol-v2, with a cheap continuum and a closed-shell stand-in for the centre), with single points and forces by B3LYP-D4 in C-PCM water in PySCF (14 atoms): 165 s on 8 vCPUs (AMD EPYC).", "vibrations by B3LYP-D4 in C-PCM water, in PySCF, 2 runs (3 to 5 atoms): 5 to 69 s each on 4 vCPUs (AMD EPYC).", "def2-TZVPD single points in PySCF, in four functionals in SMD water, and in ωB97M-V also in C-PCM and a vacuum, 9 runs (3 to 21 atoms): 11 to 1,113 s each on 4 vCPUs (AMD EPYC, Intel Xeon).", "a search for forms with more bound waters by a learned potential (OrbMol-v2, with a cheap continuum), with single points by B3LYP-D4 in C-PCM water in PySCF, 2 runs (11 to 26 atoms): 37 to 94 s each on 8 vCPUs (AMD EPYC).", "a search of outer waters by a learned potential (OrbMol-v2, with a cheap continuum), 10 runs (41 to 59 atoms): 595 to 1,380 s each on 32 vCPUs (AMD EPYC, Intel Xeon).", "relaxation with outer waters by B3LYP-D4 in C-PCM water, in PySCF, 12 runs (41 to 57 atoms): 592 to 1,266 s each on 16 vCPUs (AMD EPYC, Intel Xeon).", "a search of outer waters by a learned potential (OrbMol-v2, with a cheap continuum), with a closed-shell stand-in for the centre, 4 runs (41 to 59 atoms): 392 to 963 s each on 32 vCPUs (AMD EPYC, Intel Xeon).", "vibrations with outer waters by B3LYP-D4 in C-PCM water, in PySCF, 16 runs (41 to 59 atoms): 1,348 to 3,782 s each on 32 vCPUs (AMD EPYC, Intel Xeon).", "def2-TZVPD single points in PySCF, in three functionals in SMD water, 3 runs (41 atoms): 569 to 736 s each on 16 vCPUs (AMD EPYC, Intel Xeon).", "a search by a learned potential (OrbMol-v2, with a cheap continuum), with single points by B3LYP-D4 in C-PCM water in PySCF (21 atoms): 308 s on 16 vCPUs (AMD EPYC).", "relaxation of the likeliest forms by B3LYP-D4 in C-PCM water, in PySCF, 2 runs (21 atoms): 449 to 549 s each on 8 vCPUs (AMD EPYC).", "a search by a learned potential (OrbMol-v2, with a cheap continuum), with single points and forces by B3LYP-D4 in C-PCM water in PySCF, 2 runs (21 to 32 atoms): 368 to 1,790 s each on 16 vCPUs (AMD EPYC).", "vibrations by B3LYP-D4 in C-PCM water, in PySCF, 4 runs (21 to 26 atoms): 385 to 1,431 s each on 16 vCPUs (AMD EPYC).", "def2-TZVPD single points in PySCF, in three functionals in SMD water, 7 runs (57 to 59 atoms): 830 to 1,283 s each on 32 vCPUs (AMD EPYC, Intel Xeon).", "relaxation of the likeliest forms by B3LYP-D4 in C-PCM water, in PySCF, 2 runs (26 atoms): 761 to 1,022 s each on 16 vCPUs (AMD EPYC).", "a search by a learned potential (OrbMol-v2, with a cheap continuum and a closed-shell stand-in for the centre), with single points and forces by B3LYP-D4 in C-PCM water in PySCF (32 atoms): 1,371 s on 16 vCPUs (AMD EPYC).", "def2-TZVPD single points in PySCF, in four functionals in SMD water, and in ωB97M-V also in C-PCM and a vacuum, 3 runs (23 to 26 atoms): 968 to 1,378 s each on 8 vCPUs (AMD EPYC, Intel Xeon).", "relaxation with outer waters by B3LYP-D4 in C-PCM water, in PySCF, 2 runs (59 atoms): 1,971 to 2,557 s each on 32 vCPUs (AMD EPYC)."]}